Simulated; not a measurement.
{"formula": "MoMnRhGe", "space_group": "F-43m", "property": "magnetic ground state among collinear orders", "method": {"name": "r²SCAN", "program": "dft", "known_error": "On metals of V to Ni other than oxides and halides in our tests, it told rightly whether a magnet has a net moment or is an antiferromagnet in 82 of 96, made strong magnets' net moments 14% too large on average, and gave moments to 13 of 22 that have no magnetic order. Its competing phases and elements may have used any of our builds. Put on one zero, their energies agreed within 0.13 meV per atom in nine of ten, but about one magnetic run in fifty ended in another state."}, "notes": ["The moments are spins alone, and a site's is that within a sphere whose radius is about 0.4 of its atom's shortest bond.", "The polarisation is averaged over about 0.1 eV.", "Moments that are too large can reverse the polarisation's sign, as they do in iron.", "In our tests r²SCAN made most magnetic metals' net moments too large, a few by over half. A weak moment can be several times too large, and even a large one may not be real."], "caution": "Some of these results are doubtful; see the notes after them.", "structure": {"cell": {"a": 6.075}, "sites": [["Mo", "4a", 0, 0, 0], ["Mn", "4c", 0.25, 0.25, 0.25], ["Rh", "4b", 0.5, 0.5, 0.5], ["Ge", "4d", 0.75, 0.75, 0.75]], "relaxed_in": "r²SCAN", "starting_structure": "a calculated one from the Alexandria database"}, "values": {"magnetic_order": "ferrimagnetic", "kind_of_order_is_decided_in_this_method": true, "net_moment_μB_per_formula_unit": 2.1, "magnetisation_T": 0.44, "site_moments_μB": {"Mo": -1.07, "Mn": 3.28, "Rh": 0.11}, "spin_polarisation_at_fermi_level_percent": 82, "list_of_orders": [{"order": "parallel spins on Mn with Mo opposed", "energy_meV_per_magnetic_atom": 0}, {"order": "spins opposed in 1/4 of the Mn–Mn pairs at 4.30 Å and half at 6.08 Å", "energy_meV_per_magnetic_atom": 48}, {"order": "spins opposed in half of the Mn–Mn pairs at 4.30 Å and all at 6.08 Å", "energy_meV_per_magnetic_atom": 145}, {"order": "spins opposed in 2/3 of the Mn–Mn pairs at 4.30 Å and 1/3 at 6.08 Å", "energy_meV_per_magnetic_atom": 177}]}, "ground_state": {"method": "r²SCAN", "program": "dft", "energy_above_hull_meV_per_atom": 110}, "notes_on_the_results": {"notes": ["By their coarse meshes of k-points, the list's energies can be several meV off.", "This is the lowest state found from six collinear starts. The list's distances and energies, per Mn, are from rougher runs with fewer k-points, on the structure relaxed from parallel spins. With the two compared states relaxed and with the full k-points, the best other state whose large spins aren't parallel lies 41 meV per Mn higher. The best other state turns over less often than the simplest orders do, as with two layers up and two down, or unevenly, as with one spin in four. Against parallel spins, the lowest of the simplest lies at +139 meV per Mn with the full k-points. The list leaves out further states, from +198 up."]}}